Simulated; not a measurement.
{"formula": "Ag4ZrS4", "space_group": "I-42m", "property": "elastic stiffness", "method": {"name": "r²SCAN, from the stresses under strains of about 1% with the atoms relaxed, at 0 K", "program": "dft", "known_error": "In our tests of r²SCAN on semiconductors and insulators without moments, the bulk modulus was typically 6% from the measured one (167 crystals), and the shear modulus 4%, mostly too high (57)."}, "notes": ["The constants are the independent ones, in Voigt's notation, with x along a and y in the plane of a and b.", "The first three moduli are a polycrystal's, as Hill's means of Reuss's and Voigt's bounds, and they give the sound speeds and the Debye temperature. The hydrostatic bulk modulus is a single crystal's, in the limit of zero pressure. The minimum conductivity is Cahill's estimate of what vibrations alone would carry in the same solid fully disordered, at high temperature, and isn't the crystal's.", "An elastically stable crystal can still have unstable vibrations.", "The remaining notes are on the crystal's structure and ground state.", "r²SCAN puts Cu's and Ag's filled d levels too high, so such a compound's gap is typically 0.6 to 1.1 eV too narrow, and can close."], "structure": {"cell": {"a": 6.127, "c": 11.105}, "sites": [["Ag", "4c", 0, 0.5, 0], ["Ag", "4e", 0, 0, 0.2829], ["Zr", "2a", 0, 0, 0], ["S", "8i", 0.2294, 0.2294, 0.1262]], "relaxed_in": "r²SCAN", "starting_structure": "a calculated one from the Alexandria database"}, "values": {"bulk_modulus_GPa": 47.0, "shear_modulus_GPa": 14.4, "young_modulus_GPa": 39.2, "poisson_ratio": 0.36, "elastically_stable": true, "elastic_constants_GPa": {"C11": 87.2, "C12": 42.2, "C13": 38.0, "C33": 44.8, "C44": 9.2, "C66": 29.1}, "density_g_per_cm3": 5.18, "hydrostatic_bulk_modulus_GPa": 43.4, "bulk_modulus_bounds_GPa": [43.4, 50.6], "shear_modulus_bounds_GPa": [12.5, 16.2], "universal_anisotropy_index": 1.6, "bulk_over_shear_modulus": 3.27, "young_moduli_along_x_y_z_GPa": [53.2, 53.2, 22.5], "linear_compressibilities_along_x_y_z_per_TPa": [2.34, 2.34, 18.4], "longitudinal_sound_speed_km_per_s": 3.57, "transverse_sound_speed_km_per_s": 1.67, "mean_sound_speed_km_per_s": 1.88, "debye_temperature_K": 196, "minimum_lattice_thermal_conductivity_W_per_m_K": 0.47}, "ground_state": {"method": "r²SCAN", "program": "dft", "energy_above_hull_meV_per_atom": 51, "magnetic_order": "none"}, "run_times": {"this_property": ["r²SCAN relaxation in a fixed cell for the elastic constants, 2 runs (9 atoms, 5×5×5 k-mesh, 6 steps): 23 s each on 16 vCPUs (Intel Xeon).", "r²SCAN relaxation in a fixed cell for the elastic constants, 3 runs (9 atoms, 5×5×5 k-mesh): from 32 s (2 steps) to 82 s (5 steps) on 4 vCPUs (Intel Xeon), summing to 3.2 min.", "Together these used 25 vCPU-minutes."]}}